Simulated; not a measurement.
{"formula": "Y4RhAl", "space_group": "F-43m", "property": "orbital make-up of the electronic states", "method": {"name": "r²SCAN, with Löwdin's projections of the states", "program": "our DFT code", "known_error": "In our tests on 61 crystals, our DFT code and VASP agreed within 0.05 eV on a centre and 1 point on a share nine times in ten, but another choice of orbitals often changes a share by 10 to 60% of itself, and typically moves a centre by 0.1 eV, or by 0.3 for an early metal's d and 0.7 for a metal's p."}, "notes": ["Our DFT code projects the states on free atoms' orbitals, made orthogonal by Löwdin's method, and our own script averages over energy, so counts and shares are approximate.", "A shell's centre is the mean energy of the middle 80% of its filled states, over all its element's atoms, and its marks are the means around their 10% and 90% points. Its count includes its share of the bonds, so a formally empty shell has one too.", "Energies are from the Fermi level, and states are counted down to −12 eV, or −17 for Y 4d and Al 3p. A shell may have gaps between its marks, so its centre is a mean and needn't be a level. Weight in a distant band can pull a mark far out, and the centre too.", "Densities of states are of both spins, and are converged to about 5%, except beside narrow peaks and in dips. Those at the Fermi level are averaged over about 0.1 eV, so beside a steep edge they take in its tail.", "The rest of the states lies in shells that aren't named, such as most elements' outer s, or in no orbital, as between the atoms. Most metals' empty p shells aren't projected on, so their neighbours' counts and shares take in part of that weight.", "The d shell of Y is wide enough to take in part of the neighbours' states, so its weight in the filled states and at the Fermi level can be too high."], "structure": {"cell": {"a": 13.52}, "sites": [["Y", "16e", 0.1015, 0.1015, 0.1015], ["Y", "24f", 0.3126, 0, 0], ["Y", "24g", 0.5574, 0.25, 0.25], ["Rh", "16e", 0.8921, 0.8921, 0.8921], ["Al", "16e", 0.3275, 0.3275, 0.3275]], "relaxed_in": "r²SCAN", "starting_structure": "a calculated one from the Materials Cloud three-dimensional crystals database, as copied in the data set Massive Atomic Diversity"}, "values": {"filled_shells": {"Y 4d": {"electrons_per_atom": 2.0, "centre_eV": -1.59, "lower_mark_eV": -3.4, "upper_mark_eV": -0.3}, "Rh 4d": {"electrons_per_atom": 8.4, "centre_eV": -2.71, "lower_mark_eV": -3.3, "upper_mark_eV": -1.9}, "Al 3p": {"electrons_per_atom": 2.4, "centre_eV": -2.13, "lower_mark_eV": -5.1, "upper_mark_eV": -0.5}}, "states_at_the_fermi_level_per_eV_per_atom": 0.61, "mean_states_per_eV_per_atom_in_ranges_from_the_fermi_level": {"−1.5 to 0 eV": 0.71, "−0.3 to 0 eV": 0.56, "0 to 0.3 eV": 0.83, "0 to 1.5 eV": 0.96}, "shares_at_the_fermi_level_percent": {"Y 4d": 72, "Al 3p": 8, "Rh 4d": 5, "the rest": 14}, "states_at_the_fermi_level_per_eV_per_atom_of_its_element": {"Y 4d": 0.66, "Rh 4d": 0.18, "Al 3p": 0.3}}, "ground_state": {"method": "r²SCAN", "program": "our DFT code", "energy_above_hull_meV_per_atom": 0, "magnetic_order": "none"}, "notes_on_the_results": {"notes": ["Within 1.5 eV of the Fermi level the density of states, per eV and atom and averaged over about 0.1 eV, is highest (1.38) at the upper end of that range. Within 1.5 eV of the Fermi level it is lowest (0.29) at +1.05 eV."]}, "run_times": {"this_property": ["Our DFT code, r²SCAN single point with density of states (24 atoms, 5×5×5 k-mesh, 9×9×9 k-mesh for the density of states): 52 s on 16 vCPUs (AMD EPYC)."]}}